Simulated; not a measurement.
{"formula": "Mg2TeSe", "space_group": "I-42d", "property": "point defect", "of": {"defect": "Mg vacancy"}, "method": {"name": "HSE06 supercell at one k-point, with the atoms held where r²SCAN+rVV10 left them after a search in PBEsol, and corrected for its size", "program": "VASP 6.6.1, with our DFT code for the band gap and the permittivities, and pydefect 0.10.1 for the correction", "known_error": "This sort of defect wasn't checked systematically, but donors' levels deeper than 0.1 eV were 0.3 eV from measured ones on average, and anion vacancies' 0.5 eV; it binds localised holes less deeply than our study in r²SCAN, by up to 2 eV in the widest gaps."}, "notes": ["Charges from +4 to −2 were calculated, in a supercell of 48 atoms whose images lie 11.6 Å apart. There, at one mean-value k-point, away from Γ, VASP relaxed 44 defect structures with PBEsol, and then, with r²SCAN+rVV10, the best at each charge that the defect held. A relaxation stops, often at its first step in the second functional, once it is predicted to gain under 4 meV more in the first or 8 meV in the second, and that gain is counted. One that runs out of steps may have up to 50 meV left. The size correction (after Kumagai and Oba) uses a static permittivity of 7.0 to 7.1 by axis.", "At a charge of 0 or above, the vacancy's holes can bond the anions around it in many ways. So further starting structures brought those anions together, or moved one towards the empty site. The most promising new structures, if any, were also relaxed in r²SCAN+rVV10, and count where it finds them clearly lower. A still lower one isn't ruled out.", "The remaining notes are on the crystal's structure and ground state.", "The gap in r²SCAN+rVV10 is typically 20 to 30% too narrow, by our tests.", "With spin–orbit coupling a gap in r²SCAN+rVV10 is usually too narrow, so it needn't be nearer the real one than the gap without."], "caution": "Some of these results are doubtful; see the notes after them.", "structure": {"cell": {"a": 6.189, "c": 12.314}, "sites": [["Mg", "8d", 0.2773, 0.25, 0.125], ["Te", "4a", 0, 0, 0], ["Se", "4b", 0, 0, 0.5]], "relaxed_in": "r²SCAN+rVV10", "starting_structure": "a calculated one from the Alexandria database"}, "values": {"host_band_gap_eV": 3.27, "stable_charges": [2, 0, -1, -2], "transition_levels": [{"charges": "+2/0", "above_valence_band_eV": 0.82, "below_conduction_band_eV": 2.45}, {"charges": "0/-1", "above_valence_band_eV": 1.28, "below_conduction_band_eV": 1.99}, {"charges": "-1/-2", "above_valence_band_eV": 1.55, "below_conduction_band_eV": 1.71}]}, "ground_state": {"method": "r²SCAN+rVV10", "program": "our DFT code", "energy_above_hull_meV_per_atom": 22, "magnetic_order": "none"}, "notes_on_the_results": {"notes": ["VASP then ran HSE06 on seven of the defect's structures and on the perfect cell, with the atoms held. Those are the states that were stable in r²SCAN or might become so, and the hybrid hasn't tested any other charge. The valence-band top is the perfect cell's highest level, moved by r²SCAN's step from its k-point to the true top, and the gap of 3.3 eV is HSE06's by our DFT code. These values leave out spin–orbit coupling, which narrows the ground state's gap by 0.17 eV.", "As the Fermi level rises through the gap, the defect's charge goes from +2 to 0, then −1, then −2. (+2/0) lies 0.82 eV above the valence-band top and 2.45 eV below the conduction-band bottom. It takes more than one electron at once (negative U), and there the charge +1 lies 0.20 eV higher. (0/−1) lies 1.28 eV above the valence-band top and 1.99 eV below the conduction-band bottom. (−1/−2) lies 1.55 eV above the valence-band top and 1.71 eV below the conduction-band bottom.", "Counting from the valence-band top, the study from r²SCAN+rVV10's energies, in the same gap, has (+2/0) at 0.72 eV; (0/−1) unsettled at 0.77 eV; (−1/−2) at 1.94 eV. That study's energy at a charge of −1 isn't plain r²SCAN's, whose self-interaction tends to spread a carrier. The trapped hole's energy is taken from its orbital, as calculated in the same structure without that carrier.", "At a charge of −2, its 2 nearest Se (at first 2.58 Å away) move about 0.05 Å inwards, and its 2 nearest Te (at first 2.78 Å away) move about 0.15 Å inwards. At a charge of −1, with one unpaired electron and 85% of the atoms' spin on two Te, its 2 nearest Se (at first 2.58 Å away) move about 0.05 Å inwards, and its 2 nearest Te (at first 2.78 Å away) move about 0.25 Å inwards. At a charge of 0, one Te atom nearby moves 1.0 Å towards the site, and then has 2 Mg at 2.84 to 2.90 Å and 1 Te at 2.85 Å, while one other Te atom moves 0.5 Å. At a charge of +2, one Te atom nearby moves 3.4 Å, into the empty site, and then has 2 Se at 2.78 to 2.84 Å and 1 Te at 2.89 Å.", "With self-interaction taken out, the study in r²SCAN traps a hole 1.94 eV from the valence-band top, at a charge of −1. Methods can differ by half an eV or more on such a carrier, even on one structure.", "At a charge of +2 it has in effect become Te on Mg's site beside a vacancy of Te. No barrier to that change was calculated, so a plain vacancy may persist, with other levels. Only the nearest neighbours are listed, so longer bonds may be left out.", "HSE06 often makes so wide a gap too narrow, by a few tenths of an eV or, in the widest, by over 2 eV, so levels may lie further from one edge or both than is given, and one just inside the true gap may be missed.", "The remaining notes are on the crystal's structure and ground state.", "An estimate puts this formula's other structure higher. It rests on a stored DFT result in our DFT code's r²SCAN, shifted by a fit to the scale of our DFT code's r²SCAN+rVV10. Only the shift depends on a structure that a learned potential relaxed."]}, "run_times": {"this_property": ["Our DFT code, r²SCAN single point, 2 runs (8 atoms): 7 s (36 k-points) and 9 s (144 k-points) on 4 vCPUs (AMD EPYC).", "Our DFT code, r²SCAN single point with band energies, 3 runs (8 atoms): from 10 s (36 k-points, bands at 9 k-points) to 12 s (36 k-points, bands at 49 k-points) on 4 vCPUs (AMD EPYC), summing to 33 s.", "Our DFT code, HSE06 single point with band energies (8 atoms, 3×3×3 k-mesh, bands at 2 k-points): 22 s on 16 vCPUs (AMD EPYC).", "Our DFT code, r²SCAN DFPT Γ-point phonons, permittivity and Born charges with their ground state (8 atoms, 36 k-points, further k-points of its own for the field's response): 87 s on 4 vCPUs (AMD EPYC).", "pydefect, finite-size charge corrections, 56 runs: 2 to 5 s each on 4 vCPUs (AMD EPYC), summing to 2.5 min.", "Its runs, timed or not, include those on the perfect crystal, and the semilocal search for the defect's structures."]}}